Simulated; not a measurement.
{"formula": "NaBrO3", "space_group": "P2_13", "property": "the elastic constants, and the bulk, shear and Young's moduli", "method": {"name": "small strains, starting from the crystal as relaxed in PBE", "program": "our DFT code", "run_in": "PBE", "as_run": ["Our DFT code strained the relaxed crystal, in PBE."], "in_general": "The cell is strained slightly along each independent direction, its atoms are relaxed, and the elastic constants are read from the stresses, in the ground state's own method and magnetic order. The moduli are Hill's means for a dense polycrystal at 0 K. They say how a perfect crystal gives at first, and nothing of when it yields or breaks. Our DFT code, VASP or ABINIT gives the forces and stresses, and our own scripts fit the constants to them. Outside our DFT code they also relax the atoms, and they correct VASP's stress for its cutoff."}, "notes": ["Our DFT code strained the relaxed crystal, in PBE."], "structure": {"cell": {"a": 6.83}, "sites": [["Na", "4a", 0.0766, 0.0766, 0.0766], ["Br", "4a", 0.4072, 0.4072, 0.4072], ["O", "12b", 0.0072, 0.2121, 0.4013]], "relaxed_in": "PBE", "starting_structure": "a measured one from the Crystallography Open Database"}, "values": {"bulk_modulus_in_GPa": 25, "shear_modulus_in_GPa": 15, "Young's_modulus_in_GPa": 37}, "notes_on_the_results": {"notes": ["Elastic constants in GPa (atoms relaxed under strains of about 1%): C₁₁ = 46.0, C₁₂ = 13.8, C₄₄ = 14.3.", "A polycrystal, by Hill's mean: bulk modulus 24.5 GPa, shear modulus 15.0 GPa, Young's modulus 37.3 GPa, Poisson's ratio 0.25."]}, "run_times": {"this_calculation": ["Our DFT code, PBE relaxation in a fixed cell for the elastic constants, 2 runs (20 atoms, 54 k-points): 50 s (8 steps) and 53 s (7 steps) on 16 vCPUs.", "Our DFT code, PBE relaxation in a fixed cell for the elastic constants (20 atoms, 54 k-points, 3 steps): 35 s on 4 vCPUs (AMD EPYC).", "Together these used 30 vCPU-minutes."]}}